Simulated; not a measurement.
{"formula": "Rb2Cu2ThSe4", "space_group": "C2/m", "property": "spin–orbit splittings at the band edges", "method": {"name": "r²SCAN with spin–orbit coupling", "program": "dft", "known_error": "In our tests on 11 semiconductors with no atom heavier than tellurium, r²SCAN's split-off energies were typically 5% under the measured ones (in Carrier and Wei, arXiv:cond-mat/0403409), while its gaps are usually too narrow, and its spin splittings have had only one test against measurement (Sakano et al., arXiv:1205.3005)."}, "notes": ["The bands, and so the gap, were made self-consistent with spin–orbit coupling, with no atom moved.", "The crystal has an inversion, which with time reversal keeps every level twofold, so no band's spins are split.", "The remaining notes are on the crystal's structure and ground state.", "r²SCAN+rVV10 puts Cu's and Ag's filled d levels too high, so such a compound's gap is typically 0.6 to 1.1 eV too narrow, and can close."], "values": {"r²SCAN_gap_without_the_coupling_eV": 1.05, "r²SCAN_gap_with_the_coupling_eV": 1.04, "valence_top_at": "Γ", "conduction_bottom_at": "Γ", "valence_spin_splitting_meV": 0, "valence_spin_splitting_coefficient_α_eV_Å": 0, "conduction_spin_splitting_meV": 0, "conduction_spin_splitting_coefficient_α_eV_Å": 0}, "structure": {"cell": {"a": 15.104, "b": 4.166, "c": 8.058, "beta": 109.21}, "sites": [["Rb", "4i", 0.1381, 0, 0.5627], ["Cu", "4i", 0.3206, 0, 0.012], ["Th", "2a", 0, 0, 0], ["Se", "4i", 0.2015, 0, 0.1697], ["Se", "4i", 0.4777, 0, 0.2373]], "relaxed_in": "r²SCAN+rVV10", "starting_structure": "a calculated one from the Alexandria database"}, "ground_state": {"method": "r²SCAN+rVV10", "program": "dft", "energy_above_hull_meV_per_atom": 0, "magnetic_order": "none"}, "notes_on_the_results": {"notes": ["Without the coupling, neither edge is a threefold level that lies clear of the other bands, so no split-off energy is given."]}, "run_times": {"this_property": ["r²SCAN single point, 2 runs (9 atoms): 14 s (48 k-points) and 20 s (160 k-points) on 4 vCPUs (Intel Xeon).", "r²SCAN single point with band energies (9 atoms, 48 k-points, bands at 98 k-points): 6 s on 16 vCPUs (AMD EPYC).", "r²SCAN single point with band energies (9 atoms, 48 k-points, bands at 38 k-points): 21 s on 4 vCPUs (Intel Xeon).", "r²SCAN+SOC single point with band energies (9 atoms, 48 k-points, with a search for the band edges over many further k-points): 10 s on 16 vCPUs (AMD EPYC).", "Together these used 7.9 vCPU-minutes."]}}